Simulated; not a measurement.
{"formula": "WN", "space_group": "Cm", "property": "surface energy and work function", "of": {"face": "(1 0 0)", "terminations": ["N, with W at 0.41 Å beneath it as cut", "N, with W at 0.84 Å beneath it as cut"]}, "method": {"name": "r²SCAN on a slab", "program": "dft", "known_error": "In our r²SCAN tests, work functions were 0.2 eV too low on average and up to 0.7 (37 faces of 16 crystals), and five elements' mean surface energies within 21% of measurement; compounds' are untested."}, "notes": ["The surface stress is rough: in our test on one face of a metal, it went from 0.8 to 1.9 N/m with the mesh and the thickness.", "The cut breaks 24.1 W–N (2.15 to 2.16 Å) and 8.0 W–W (2.82 Å) bonds per nm², for the two new faces together.", "The slab's two sides differ, so its energy and stress are their means, and any pair of numbers is in the order of the terminations.", "The slab is bare and stoichiometric. A learned potential (PET-OMat) chose its cut and starting positions, from which r²SCAN relaxed it, with its middle held. A reconstruction may have been missed, and no other thickness was tried.", "The values leave out spin–orbit coupling."], "structure": {"cell": {"a": 7.153, "b": 2.914, "c": 4.268, "beta": 101.79}, "sites": [["W", "2a", 0, 0, 0], ["W", "2a", 0.3475, 0, 0.4525], ["N", "2a", 0.0587, 0, 0.5245], ["N", "2a", 0.7272, 0, 0.1075]], "relaxed_in": "r²SCAN", "starting_structure": "a calculated one from the Open Quantum Materials Database", "slab": {"atoms": 16, "thickness_A": 14.0, "surface_cell": {"a": 2.91, "b": 4.27, "gamma": 90.0}}}, "values": {"mean_surface_energy_J_per_m2": 2.57, "work_function_eV": [4.75, 5.22], "mean_tensile_surface_stress_averaged_over_directions_N_per_m": 2.3, "outer_atoms_move_out_from_slab_middle_A": [{"N": -0.06}, {"N": -0.09}]}, "measured": ["Measured on WN (phase not stated): work function 5 eV (capacitor top electrode material)."], "ground_state": {"method": "r²SCAN", "program": "dft", "energy_above_hull_meV_per_atom": 31, "magnetic_order": "none"}, "notes_on_the_results": {"notes": ["The remaining notes are on the crystal's structure and ground state.", "The crystal lies 31 meV per atom above another structure of this formula, one from OQMD in space group Pm-3m."]}, "run_times": {"this_property": ["The learned potential PET-OMat, first guess at the structure, which DFT may not use (4 atoms): 6 s on 4 vCPUs (AMD EPYC).", "The learned potential PET-OMat, screening and relaxations of candidate slabs, 3 runs (at most 112 atoms): from 29 s (1 face) to 2.7 min (13 faces) on 16 vCPUs, summing to 3.8 min.", "r²SCAN relaxation in a fixed cell, 3 runs (cell with vacuum, 6 steps): from 24 s (16 atoms, 169 k-points) to 30 s (20 atoms, 91 k-points) on 16 vCPUs (AMD EPYC), summing to 79 s.", "r²SCAN single point, 6 runs: from 12 s (4 atoms, 4,693 k-points) to 41 s (20 atoms, 209 k-points, cell with vacuum) on 16 vCPUs (AMD EPYC), summing to 2.2 min.", "Together these used 2.0 vCPU-hours.", "These runs were for 3 cuts of its faces together."]}}